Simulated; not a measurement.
{"subject": "A step of wet etching: the Si–O bond of Si(OH)₃–OB(OH)₂, attacked in water by OH⁻ with N(CH₃)₄⁺, with 3 further water molecules", "context": "The cluster is a free molecule that stands for one site of borosilicate glass, with no lattice to hold it. The etchant is met in concentrated TMAH. Clusters and etchants are crossed systematically, so this needn't be a workable etch, and one step's rate isn't a film's etch rate.", "cluster_smiles": "OB(O)[O:2][Si:1](O)(O)O", "etchant_smiles": "[OH-:3].C[N+](C)(C)C", "numbered_atoms": "1 is the centre, 2 leaves it, and 3 or an atom like it attacks. Protons on N, O, S and halogens are free to move, so the names are of the starting forms.", "total_charge": 0, "method": {"search": "A learned potential (OrbMol-v2), with a correction for the solvent that we fitted to DFT, searched at random for the complexes, intermediates and saddles, with protons passing directly or by way of the other molecules. It kept only paths on which the named etchant breaks the named bond, though a water may bind the centre too, and which leave the cluster's other bonds whole. So an attack by another of the molecules, on another bond or on a capping group may be faster. Most of that search ran on a quicker network that we taught to copy the potential, which then refined the lowest. All structures are closed shells, so no path by way of radicals, or of the solid's own electrons and holes, was searched.", "structures_and_vibrations": "B3LYP-D4 in PySCF, in a C-PCM continuum of water with SMD's radii (but at least 2 Å for metals), then converged the lowest candidates, followed each saddle downhill to both its ends by relaxations in short steps, and gave the vibrations, by differences of its forces. Its basis is def2-SVP on H to F, and def2-TZVP on heavier atoms without the main groups' f functions, with diffuse functions on N, chalcogens and halogens. Every structure, vibration and energy here is from DFT or beyond. ", "energies": "Final energies are single points by PySCF, in the def2-TZVPD basis with density fitting, in SMD's continuum of water at 25 °C, with SMD18's radii for Br and I and at least 2 Å for each metal. Elements past Kr have def2's scalar-relativistic core potentials, and there is no other relativity, no spin–orbit coupling and no counterpoise correction. The second continuum is C-PCM, with 1.2 times the van der Waals radii (1.32 Å for H, and at least 2.4 Å for metals) and no surface tensions. The values in a vacuum are on the same structures. There most ions with two or more negative charges don't bind their last electrons, which only the basis holds in. CCSD(T) is a composite estimate of its basis limit in a vacuum, with ωB97M-V's solvation energy added: Hartree–Fock in quadruple zeta, MP2's correlation extrapolated from triple and quadruple zeta (both by PySCF), and Psi4's DLPNO-CCSD(T) less its local MP2 in triple zeta, with its normal cut-offs, but for a tight one on pairs and looser ones on triples. The bases are jun-cc-pV(n+d)Z for H, B to F and Al to Cl, cc-pwCVnZ for the d block, and aug-cc-pwCVnZ less its highest diffuse shell for the heavier p block, with core potentials from Cu on. The d block's outer cores and the heavier p block's d shells are correlated, and other cores are frozen. On 14 small reactions of ours, the local approximation was 0.014 eV (0.6% of their mean size) from canonical CCSD(T) on average, and at most 0.04 eV (3%), and bound every complex a little too weakly.", "charges_and_bond_orders": "Charges, Wiberg's bond orders (both in intrinsic atomic orbitals) and frontier levels are ωB97M-V's in SMD. Atoms are numbered by their lines in that point's own structure, and angles are in degrees.", "free_energies": "A free energy adds to each method's energy the zero-point and thermal terms of a rigid rotor and harmonic oscillator, with Grimme's free-rotor entropy for soft modes, at 1 mol/L. Each state is the lowest arrangement that was found for it, with no symmetry number or entropy of conformers, so values are for one bond. Changes of conformer and of hydrogen bonds, the moves of protons away from an intermediate's centre or within the reactants' and products' complexes, and a metal's uptake of water are all taken to be fast.", "barriers_and_rates": "The barrier is the largest rise in free energy along the path, from the separate reactants, their complex, or any intermediate that is reached before that rise's top. B3LYP-D4, with estimated thermal terms, judges which minima off the path are so reached. But where such a minimum seemed deep enough to raise the barrier, and its way in lay within about 30 kJ/mol of that top, ωB97M-V at 25 °C settles it for all methods. Every method's barrier is along the path that is lowest by ωB97M-V, which needn't be its own lowest. Rates are Eyring's, with no tunnelling or recrossing. The continuum is that of pure water at 25 °C at every temperature, which is a rough stand-in for a hot or concentrated bath, and its own entropy is counted in the energy. Bringing molecules together costs a gas's entropy here, so a barrier from the separate reactants probably grows too fast with temperature, by roughly 15 kJ/mol in 100 K, and these rates give no reliable activation energy."}, "known_errors": "These calculations missed their check against measurements, in every method. On 31 measured rates of molecules in water, ωB97M-V's barriers are 13 kJ/mol (17%) off on average, which is over a hundredfold in rate. It orders 49 of 53 clearly different pairs of molecules' rates rightly, but its differences are about as far off as the measured ones are large. Against 19 etch rates of Si, Ge and their compounds, each taken as one site's barrier, it's 27 kJ/mol (30%) off, and orders only 16 of 21 clear pairs rightly, so it doesn't predict selectivities. Its 22 activation energies are 30 kJ/mol (51%) too low on average. No molecule tested an oxidation, fluoride's attack on Si, or any bond of Si or Ge but Si–O, and nothing tested HfO₂, ZrO₂, a low-k film or any III–V compound but AlN. For Si–O bonds, ωB97M-V's barriers are 13 kJ/mol (19%) too high on average for four methylsiloxanes with H₃O⁺ and OH⁻, but 30 (30%) too low against six etch rates of silica. Water's own path also runs in such a bath, so a barrier above water's doesn't mean that this etchant slows the step. In our own tests, three new searches in place of the one, with an earlier and less thorough way of following them up, moved 102 barriers by 4 kJ/mol (6%) on average, 13 of them by over 10, and by at most 26. Converging and vibrating the structures again in a triple-zeta basis on every atom moved 21 smaller cases' barriers by 1.2 kJ/mol (1.4%) on average, and by at most 4. The forces leave out the grid's response. Adding it, on a finer grid, moved 34 structures' free energies by 0.3 kJ/mol on average (0.4% of a typical barrier), and by at most 3.", "separate_reactants": {"about": "The zero of every level is the cluster alone at 1 mol/L, and the etchant together with its waters at 1 mol/L, each in the continuum. That leaves out the coming together of C₄H₁₂N⁺ and OH⁻ from a dilute bath, whose free energy is +6 kJ/mol by ωB97M-V at 1 mol/L, from three waters round each.", "cluster": {"centre": "Si5", "centre's_charge": 1.98, "centre's_neighbours": [{"atoms": "Si5–O4", "group": "O(B), which leaves", "length_ang": 1.634, "bond_order": 0.67, "charge": -0.89, "hydrogen_bonds_accepted": 0}, {"atoms": "Si5–O6", "group": "OH", "length_ang": 1.635, "bond_order": 0.75, "charge": -0.91, "hydrogen_bonds_accepted": 0, "angle_from_the_leaving_atom": 105}, {"atoms": "Si5–O7", "group": "OH", "length_ang": 1.631, "bond_order": 0.76, "charge": -0.91, "hydrogen_bonds_accepted": 0, "angle_from_the_leaving_atom": 113}, {"atoms": "Si5–O8", "group": "OH", "length_ang": 1.629, "bond_order": 0.76, "charge": -0.91, "hydrogen_bonds_accepted": 0, "angle_from_the_leaving_atom": 109}], "highest_filled_eV": -11.565, "lowest_empty_eV": 0.49}, "etchant_with_its_waters": {"molecules": "C₄H₁₂N⁺ + OH⁻ + 3 H₂O", "highest_filled_eV": -9.823}}, "mechanism": "associative: the centre takes a new group, and the bond breaks afterwards", "lowest_path_found": [{"point": "the reactants' complex", "molecules": "BSiH₄O₆⁻ + C₄H₁₂N⁺ + 4 H₂O", "free_energy_at_25_C_kJ_per_mol": {"ωB97M-V": -30.3, "PBE0-D3(BJ)": -34.8, "r²SCAN-D4": -36.0, "LC-ωPBE-D3(BJ)": -28.2, "ωB97M-V in C-PCM": -38.3}, "energy_without_thermal_terms_by_ωB97M-V_kJ_per_mol": -108.8, "centre": "Si5", "centre's_charge": 1.89, "centre's_neighbours": [{"atoms": "Si5–O4", "group": "O(B), which leaves", "length_ang": 1.681, "bond_order": 0.61, "charge": -0.89, "hydrogen_bonds_accepted": 0}, {"atoms": "Si5–O6", "group": "OH", "length_ang": 1.645, "bond_order": 0.75, "charge": -0.94, "hydrogen_bonds_accepted": 0, "angle_from_the_leaving_atom": 106}, {"atoms": "Si5–O7", "group": "OH", "length_ang": 1.639, "bond_order": 0.75, "charge": -0.94, "hydrogen_bonds_accepted": 0, "angle_from_the_leaving_atom": 107}, {"atoms": "Si5–O8", "group": "O", "length_ang": 1.597, "bond_order": 0.91, "charge": -1.05, "hydrogen_bonds_accepted": 3, "angle_from_the_leaving_atom": 108}]}, {"point": "saddle 1", "what": "Between the two ends of its descents, Si5–O9 forms, H22 moves from O16 to O8 and H23 moves from O9 to O16.", "unstable_mode_per_cm": "387i", "that_mode_mostly_changes": ["O16–H23", "O9–H23"], "free_energy_at_25_C_kJ_per_mol": {"ωB97M-V": 25.3, "PBE0-D3(BJ)": 24.6, "r²SCAN-D4": 17.6, "LC-ωPBE-D3(BJ)": 29.0, "ωB97M-V in C-PCM": 13.9}, "energy_without_thermal_terms_by_ωB97M-V_kJ_per_mol": -52.4, "centre": "Si5", "centre's_charge": 1.88, "centre's_neighbours": [{"atoms": "Si5–O4", "group": "O(B), which leaves", "length_ang": 1.713, "bond_order": 0.57, "charge": -0.88, "hydrogen_bonds_accepted": 0}, {"atoms": "Si5–O6", "group": "OH", "length_ang": 1.66, "bond_order": 0.71, "charge": -0.9, "hydrogen_bonds_accepted": 1, "angle_from_the_leaving_atom": 96}, {"atoms": "Si5–O7", "group": "OH", "length_ang": 1.665, "bond_order": 0.72, "charge": -0.92, "hydrogen_bonds_accepted": 0, "angle_from_the_leaving_atom": 93}, {"atoms": "Si5–O8", "group": "OH", "length_ang": 1.651, "bond_order": 0.74, "charge": -0.94, "hydrogen_bonds_accepted": 0, "angle_from_the_leaving_atom": 95}, {"atoms": "Si5–O9", "group": "OH₂", "length_ang": 2.127, "bond_order": 0.3, "charge": -0.8, "hydrogen_bonds_accepted": 0, "angle_from_the_leaving_atom": 176}], "other_changing_bonds": [{"atoms": "O9–H23", "length_ang": 1.127, "bond_order": 0.51}, {"atoms": "O16–H22", "length_ang": 1.724, "bond_order": 0.12}, {"atoms": "O16–H23", "length_ang": 1.309, "bond_order": 0.35}], "other_imaginary_modes_counted_as_real_per_cm": ["58i"]}, {"point": "intermediate 1", "what": "an adduct", "molecules": "BSiH₆O₇⁻ + C₄H₁₂N⁺ + 3 H₂O", "free_energy_at_25_C_kJ_per_mol": {"ωB97M-V": -11.0, "PBE0-D3(BJ)": -4.8, "r²SCAN-D4": -8.3, "LC-ωPBE-D3(BJ)": -5.8, "ωB97M-V in C-PCM": -16.6}, "energy_without_thermal_terms_by_ωB97M-V_kJ_per_mol": -97.8, "centre": "Si5", "centre's_charge": 1.87, "centre's_neighbours": [{"atoms": "Si5–O4", "group": "O(B), which leaves", "length_ang": 1.783, "bond_order": 0.51, "charge": -0.89, "hydrogen_bonds_accepted": 0}, {"atoms": "Si5–O6", "group": "OH", "length_ang": 1.698, "bond_order": 0.66, "charge": -0.89, "hydrogen_bonds_accepted": 1, "angle_from_the_leaving_atom": 90}, {"atoms": "Si5–O7", "group": "OH", "length_ang": 1.764, "bond_order": 0.56, "charge": -0.9, "hydrogen_bonds_accepted": 1, "angle_from_the_leaving_atom": 178}, {"atoms": "Si5–O8", "group": "OH", "length_ang": 1.696, "bond_order": 0.66, "charge": -0.89, "hydrogen_bonds_accepted": 1, "angle_from_the_leaving_atom": 90}, {"atoms": "Si5–O9", "group": "OH", "length_ang": 1.694, "bond_order": 0.66, "charge": -0.88, "hydrogen_bonds_accepted": 1, "angle_from_the_leaving_atom": 90}], "imaginary_modes_counted_as_real_per_cm": ["30i"]}, {"point": "saddle 2", "what": "Between the two ends of its descents, Si5–O4 breaks.", "unstable_mode_per_cm": "168i", "that_mode_mostly_changes": ["O4–Si5"], "free_energy_at_25_C_kJ_per_mol": {"ωB97M-V": 6.5, "PBE0-D3(BJ)": 13.0, "r²SCAN-D4": 8.9, "LC-ωPBE-D3(BJ)": 13.3, "ωB97M-V in C-PCM": 3.0}, "energy_without_thermal_terms_by_ωB97M-V_kJ_per_mol": -69.4, "centre": "Si5", "centre's_charge": 1.89, "centre's_neighbours": [{"atoms": "Si5–O4", "group": "O(B), which leaves", "length_ang": 2.256, "bond_order": 0.24, "charge": -0.86, "hydrogen_bonds_accepted": 1}, {"atoms": "Si5–O6", "group": "OH", "length_ang": 1.662, "bond_order": 0.72, "charge": -0.92, "hydrogen_bonds_accepted": 0, "angle_from_the_leaving_atom": 81}, {"atoms": "Si5–O7", "group": "OH", "length_ang": 1.67, "bond_order": 0.68, "charge": -0.88, "hydrogen_bonds_accepted": 1, "angle_from_the_leaving_atom": 80}, {"atoms": "Si5–O8", "group": "OH", "length_ang": 1.645, "bond_order": 0.75, "charge": -0.93, "hydrogen_bonds_accepted": 0, "angle_from_the_leaving_atom": 87}, {"atoms": "Si5–O9", "group": "OH", "length_ang": 1.686, "bond_order": 0.66, "charge": -0.95, "hydrogen_bonds_accepted": 0, "angle_from_the_leaving_atom": 177}]}, {"point": "the products' complex", "molecules": "SiH₃O₄⁻ + C₄H₁₂N⁺ + BH₃O₃ + 3 H₂O", "free_energy_at_25_C_kJ_per_mol": {"ωB97M-V": -34.3, "PBE0-D3(BJ)": -36.1, "r²SCAN-D4": -38.9, "LC-ωPBE-D3(BJ)": -30.8, "ωB97M-V in C-PCM": -39.7}, "energy_without_thermal_terms_by_ωB97M-V_kJ_per_mol": -104.9, "centre": "Si5", "centre's_charge": 1.89, "centre's_neighbours": [{"atoms": "Si5–O4", "group": "OH(B), which leaves", "length_ang": 3.707, "bond_order": 0, "charge": -0.75, "hydrogen_bonds_accepted": 1}, {"atoms": "Si5–O6", "group": "O", "length_ang": 1.59, "bond_order": 0.9, "charge": -1.03, "hydrogen_bonds_accepted": 3}, {"atoms": "Si5–O7", "group": "OH", "length_ang": 1.663, "bond_order": 0.7, "charge": -0.93, "hydrogen_bonds_accepted": 0}, {"atoms": "Si5–O8", "group": "OH", "length_ang": 1.662, "bond_order": 0.71, "charge": -0.93, "hydrogen_bonds_accepted": 0}, {"atoms": "Si5–O9", "group": "OH", "length_ang": 1.643, "bond_order": 0.74, "charge": -0.95, "hydrogen_bonds_accepted": 0}]}], "barrier": {"at_25_C_kJ_per_mol": {"ωB97M-V": 55.6, "PBE0-D3(BJ)": 59.4, "r²SCAN-D4": 53.6, "LC-ωPBE-D3(BJ)": 57.2, "ωB97M-V in C-PCM": 52.2}, "range_over_the_methods_kJ_per_mol": 7.2, "that_range_as_percent_of_ωB97M-V's_barrier": 13, "by_ωB97M-V_it_runs": "from the reactants' complex to saddle 1", "its_parts_by_ωB97M-V_kJ_per_mol": {"energy_in_a_vacuum": 7.8, "the_continuum": 48.6, "zero_point_energy": -7.5, "thermal_enthalpy": -4.0, "minus_T_times_entropy": 10.7}, "the_same_rise_by_the_structures'_B3LYP-D4_kJ_per_mol": 70.4}, "rates": [{"celsius": 25, "barrier_by_ωB97M-V_kJ_per_mol": 55.6, "log10_of_the_rate_per_second_with_1_mol_per_L_of_etchant_with_its_parts_together": {"ωB97M-V": 3.1, "PBE0-D3(BJ)": 2.4, "r²SCAN-D4": 3.4, "LC-ωPBE-D3(BJ)": 2.8, "ωB97M-V in C-PCM": 3.6}}, {"celsius": 80, "barrier_by_ωB97M-V_kJ_per_mol": 57.3, "log10_of_the_rate_per_second_with_1_mol_per_L_of_etchant_with_its_parts_together": {"ωB97M-V": 4.4, "PBE0-D3(BJ)": 3.8, "r²SCAN-D4": 4.7, "LC-ωPBE-D3(BJ)": 4.2, "ωB97M-V in C-PCM": 4.9}}], "net_reaction": {"about": "That bond's reaction with the neutral reagent, between separate molecules in the continuum with no explicit water, each at 1 mol/L but for water, which is pure. Against eight measured equilibria, ωB97M-V's net reactions are 28 kJ/mol (109%) too favourable for the four in which HF replaces a borate's OH, and 6 (47%) off on average for the rest.", "smiles": "O + OB(O)O[Si](O)(O)O >> OB(O)O + O[Si](O)(O)O", "free_energy_at_25_C_kJ_per_mol": {"ωB97M-V": -10.5, "PBE0-D3(BJ)": -11.5, "r²SCAN-D4": -11.2, "LC-ωPBE-D3(BJ)": -10.7, "CCSD(T)": -9.6, "ωB97M-V in C-PCM": -9.5}, "energy_without_thermal_terms_by_ωB97M-V_kJ_per_mol": 4.2}, "starts_in_the_search": 7691, "series": ["Si(OH)₃ bound to a glass's dopant through O, in which what changes is the group that leaves", "Si(OH)₃–OB(OH)₂ with each etchant"], "structures_ang": {"the separate cluster": ["O 2.422 1.452 0.560", "B 1.533 0.458 0.258", "O 1.956 -0.838 0.142", "O 0.203 0.745 0.060", "Si -1.135 -0.137 -0.262", "O -1.400 -1.011 1.094", "O -0.992 -1.056 -1.603", "O -2.360 0.864 -0.652", "H 2.009 2.328 0.617", "H 2.907 -0.954 0.293", "H -2.158 -1.614 1.121", "H -0.351 -1.783 -1.606", "H -2.633 1.546 -0.021"], "the reactants' complex": ["O 2.151 -2.140 1.540", "B 1.832 -1.402 0.424", "O 2.581 -0.280 0.181", "O 0.804 -1.790 -0.401", "Si 0.268 -1.037 -1.806", "O 0.324 -2.180 -2.987", "O -1.330 -0.740 -1.598", "O 1.183 0.248 -2.053", "O 2.898 -2.650 -3.807", "C -0.474 1.153 1.611", "N -1.527 0.438 2.404", "C -1.439 0.856 3.840", "C -2.882 0.783 1.864", "C -1.314 -1.043 2.299", "O -2.155 1.852 -1.628", "O 0.416 2.711 -1.649", "O 3.292 0.037 -3.614", "H 1.579 -2.914 1.647", "H 2.233 0.139 -0.651", "H 1.226 -2.430 -3.307", "H -1.643 0.200 -1.579", "H 0.733 2.963 -0.770", "H 3.158 -1.692 -3.805", "H -0.555 0.841 0.566", "H 0.508 0.885 2.015", "H -0.645 2.232 1.698", "H -1.600 1.939 3.898", "H -0.443 0.597 4.218", "H -2.213 0.324 4.406", "H -3.638 0.268 2.469", "H -2.936 0.451 0.822", "H -3.016 1.870 1.927", "H -1.381 -1.328 1.244", "H -0.320 -1.279 2.694", "H -2.091 -1.546 2.887", "H 4.059 0.290 -3.079", "H -1.261 2.282 -1.589", "H 2.976 -2.935 -4.730", "H 2.496 0.155 -3.009", "H -2.594 2.106 -0.802", "H 0.740 1.765 -1.787"], "saddle 1": ["O -0.896 1.528 2.784", "B -0.172 2.573 2.256", "O 0.674 3.221 3.138", "O -0.264 2.970 0.961", "Si -1.000 2.320 -0.442", "O -1.977 1.242 0.357", "O -1.626 3.792 -0.903", "O 0.408 1.785 -1.120", "O -1.914 1.646 -2.241", "C 2.259 -2.547 1.700", "N 1.617 -1.448 0.911", "C 1.999 -1.578 -0.533", "C 0.126 -1.542 1.042", "C 2.082 -0.120 1.430", "O -3.194 -0.838 -0.869", "O -0.246 0.138 -3.143", "O -1.266 -2.109 -2.299", "H -1.452 1.160 2.060", "H 1.158 3.942 2.711", "H -2.421 0.496 -0.118", "H -2.768 1.201 -2.131", "H 0.341 1.190 -1.910", "H -1.220 0.923 -2.755", "H 3.347 -2.466 1.590", "H 1.906 -3.509 1.309", "H 1.971 -2.434 2.752", "H 1.657 -2.555 -0.896", "H 3.090 -1.501 -0.612", "H 1.515 -0.773 -1.095", "H -0.196 -2.512 0.646", "H -0.135 -1.455 2.103", "H -0.327 -0.726 0.472", "H 1.779 -0.031 2.480", "H 3.173 -0.076 1.339", "H 1.615 0.667 0.828", "H -2.506 -1.366 -1.356", "H -2.084 3.742 -1.754", "H -0.047 0.293 -4.077", "H -0.817 -1.283 -2.676", "H -3.584 -1.450 -0.227", "H -0.607 -2.513 -1.715"], "intermediate 1": ["O -2.654 -2.726 -2.245", "B -1.546 -1.906 -2.160", "O -0.608 -2.087 -3.166", "O -1.366 -0.985 -1.188", "Si -2.182 -0.513 0.324", "O -3.560 -1.384 -0.151", "O -2.928 -0.032 1.849", "O -2.026 1.117 -0.115", "O -0.967 -1.267 1.231", "C 2.377 -0.978 -1.143", "N 2.373 0.521 -1.136", "C 1.857 1.011 0.183", "C 1.485 1.026 -2.234", "C 3.768 1.025 -1.348", "O -2.216 0.027 4.432", "O -0.728 2.641 1.863", "O 0.269 0.312 3.168", "H -3.255 -2.471 -1.509", "H 0.151 -1.496 -3.063", "H -4.248 -1.425 0.528", "H -3.600 0.655 1.743", "H -1.607 1.225 -0.982", "H -0.316 -1.710 0.668", "H 1.351 -1.328 -0.988", "H 3.028 -1.328 -0.332", "H 2.755 -1.321 -2.113", "H 2.514 0.638 0.976", "H 0.842 0.629 0.321", "H 1.853 2.107 0.171", "H 0.470 0.656 -2.055", "H 1.867 0.651 -3.191", "H 1.503 2.122 -2.218", "H 4.402 0.645 -0.537", "H 3.748 2.121 -1.336", "H 4.128 0.660 -2.317", "H -2.388 -0.844 4.819", "H -2.504 -0.048 3.480", "H -0.316 1.908 2.370", "H -1.208 2.171 1.146", "H -0.461 0.239 3.820", "H -0.059 -0.261 2.437"], "saddle 2": ["O -0.530 -0.513 3.027", "B -0.649 0.612 2.189", "O -1.944 1.062 1.988", "O 0.459 1.140 1.664", "Si 2.577 0.367 1.580", "O 2.832 1.731 2.494", "O 2.287 0.591 -0.049", "O 2.025 -1.003 2.305", "O 4.175 -0.153 1.451", "C -0.194 -1.989 -0.569", "N -1.273 -1.378 -1.413", "C -0.947 0.059 -1.690", "C -1.374 -2.123 -2.709", "C -2.580 -1.459 -0.683", "O 0.389 3.481 0.460", "O 3.217 -1.073 -2.036", "O -2.259 3.074 0.108", "H -1.376 -0.906 3.287", "H -2.028 1.794 1.335", "H 2.003 2.202 2.665", "H 1.378 0.878 -0.220", "H 1.094 -0.991 2.612", "H 4.774 0.463 1.008", "H -0.451 -3.039 -0.388", "H 0.755 -1.912 -1.109", "H -0.136 -1.441 0.376", "H -1.747 0.485 -2.306", "H 0.011 0.102 -2.221", "H -0.878 0.591 -0.735", "H -1.619 -3.169 -2.491", "H -2.164 -1.663 -3.315", "H -0.408 -2.056 -3.224", "H -2.801 -2.514 -0.481", "H -3.360 -1.019 -1.316", "H -2.489 -0.899 0.254", "H 0.429 2.587 0.924", "H 0.944 3.383 -0.327", "H 3.042 -1.979 -1.740", "H 2.882 -0.505 -1.303", "H -2.758 3.828 0.457", "H -1.308 3.353 0.140"], "the products' complex": ["O 0.864 -2.806 2.439", "B -0.120 -2.194 1.685", "O -1.191 -1.635 2.326", "O 0.075 -2.212 0.332", "Si -1.105 -0.205 -2.552", "O -1.555 -1.078 -1.301", "O -1.420 1.390 -2.202", "O -1.892 -0.576 -3.968", "O 0.469 -0.379 -2.990", "C 2.094 0.739 1.632", "N 1.287 1.865 1.060", "C 1.499 3.099 1.884", "C -0.166 1.496 1.078", "C 1.721 2.123 -0.351", "O -3.120 -3.222 -1.603", "O -2.960 -0.327 0.762", "O 2.195 -1.607 -1.264", "H 0.679 -2.766 3.389", "H -1.856 -1.178 1.746", "H -0.603 -1.748 -0.265", "H -1.211 2.038 -2.891", "H -2.850 -0.431 -3.979", "H 1.100 -0.812 -2.363", "H 1.756 0.554 2.658", "H 3.151 1.028 1.622", "H 1.936 -0.150 1.012", "H 1.176 2.891 2.911", "H 0.901 3.912 1.454", "H 2.564 3.355 1.861", "H -0.463 1.302 2.114", "H -0.304 0.598 0.469", "H -0.742 2.329 0.662", "H 2.784 2.391 -0.344", "H 1.559 1.212 -0.937", "H 1.120 2.946 -0.755", "H -2.634 -3.848 -2.159", "H -2.518 -2.430 -1.527", "H -3.816 -0.777 0.711", "H -2.485 -0.557 -0.095", "H 1.530 -1.914 -0.601", "H 2.552 -2.417 -1.658"]}, "run_times": ["search by a learned potential (OrbMol-v2) plus a model of solvation (41 atoms): 1,151 s on 32 vCPUs (AMD EPYC).", "convergence of saddles, with the descents to their ends, by B3LYP-D4 in C-PCM water, in PySCF, 2 runs (41 atoms): 1,675 to 1,933 s each on 16 vCPUs (AMD EPYC, Intel Xeon).", "relaxation of the lowest candidates by B3LYP-D4 in C-PCM water, in PySCF, 3 runs (41 atoms): 1,588 to 2,479 s each on 16 vCPUs (Intel Xeon).", "vibrations by B3LYP-D4 in C-PCM water, in PySCF, 10 runs (41 atoms): 727 to 1,378 s each on 32 vCPUs (AMD EPYC, Intel Xeon).", "search by a learned potential (OrbMol-v2) plus a model of solvation, 2 runs (13 to 28 atoms): 172 to 2,044 s each on 16 vCPUs (AMD EPYC).", "relaxation of the lowest candidates by B3LYP-D4 in C-PCM water, in PySCF, 4 runs (3 to 13 atoms): 17 to 233 s each on 4 vCPUs (AMD EPYC).", "vibrations by B3LYP-D4 in C-PCM water, in PySCF, 2 runs (13 to 28 atoms): 165 to 659 s each on 16 vCPUs (AMD EPYC).", "relaxation of the lowest candidates by B3LYP-D4 in C-PCM water, in PySCF (28 atoms): 419 s on 8 vCPUs (AMD EPYC).", "search by a learned potential (OrbMol-v2) plus a model of solvation, 3 runs (3 to 9 atoms): 10 to 208 s each on 4 vCPUs (AMD EPYC).", "vibrations by B3LYP-D4 in C-PCM water, in PySCF, 3 runs (3 to 9 atoms): 7 to 62 s each on 4 vCPUs (AMD EPYC).", "def2-TZVPD single points in PySCF, in four functionals in SMD water, and in ωB97M-V also in C-PCM and a vacuum, 5 runs (41 atoms): 1,965 to 2,323 s each on 8 vCPUs (AMD EPYC).", "def2-TZVPD single points in PySCF, in four functionals in SMD water, and in ωB97M-V also in C-PCM and a vacuum, 5 runs (3 to 28 atoms): 18 to 758 s each on 4 vCPUs (AMD EPYC, Intel Xeon)."]}